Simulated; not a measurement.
{"formula": "Au2SiTe3", "space_group": "Cc", "property": "band gap under pressure", "method": {"name": "r²SCAN+rVV10, from cells of slightly less and more volume with the shape and atoms relaxed, at 0 K", "program": "dft", "known_error": "In our tests of r²SCAN on nine mostly stiff crystals without moments, the gap's dE/d ln V was on average 1.0 eV from the measured one and its dE/dP 7 meV per GPa, though a soft crystal's error per GPa can be many times that."}, "notes": ["The slopes leave out spin–orbit coupling, which can change them.", "The remaining notes are on the crystal's structure and ground state.", "Without spin–orbit coupling, a narrow gap in r²SCAN+rVV10 of a compound of Sb, Te, Hg or Tl can be too wide as well as too narrow."], "caution": "The crystal's structure or ground state is in some doubt; see the notes after the results.", "values": {"gap_slope_with_pressure_meV_per_GPa": -49.8, "gap_slope_with_log_volume_eV": 1.46, "least_direct_gap_slope_with_log_volume_eV": 1.42, "hydrostatic_bulk_modulus_GPa": 29.4}, "structure": {"cell": {"a": 7.073, "b": 13.475, "c": 7.013, "beta": 91.75}, "sites": [["Au", "4a", 0, 0.1514, 0], ["Au", "4a", 0.1806, 0.2685, 0.7203], ["Si", "4a", 0.1431, 0.4278, 0.1469], ["Te", "4a", 0.4959, 0.438, 0.1656], ["Te", "4a", 0.4744, 0.0716, 0.317], ["Te", "4a", 0.5451, 0.2326, 0.8042]], "relaxed_in": "r²SCAN+rVV10", "starting_structure": "a guess, made by putting other elements into another crystal's structure, and relaxing or resizing it with learned potentials"}, "ground_state": {"method": "r²SCAN+rVV10", "program": "dft", "energy_above_hull_meV_per_atom": 72, "band_gap_eV": 1.06, "band_gap_with_spin_orbit_eV": 0.97, "magnetic_order": "none"}, "notes_on_the_results": {"notes": ["With 2% less and more volume (steps of 0.02 in ln V), and the shape and atoms relaxed, the pressure changes by +0.64 and −0.54 GPa, which is a bulk modulus of 29.4 GPa. Each 1% of volume changes a by 0.52%, b by 0.16% and c by 0.33%, and the angles too.", "The r²SCAN+rVV10 gap changes by −27 meV when squeezed and by +32 meV when stretched, so dE/d ln V is 1.46 eV and dE/dP is −49.8 meV per GPa.", "The least direct gap changes by −26 meV when squeezed and by +31 meV when stretched, so its dE/d ln V is 1.42 eV and its dE/dP is −48.3 meV per GPa.", "The remaining notes are on the crystal's structure and ground state.", "The crystal's relaxation moved far from the starting structure."]}, "run_times": {"this_property": ["r²SCAN+rVV10 relaxation in a fixed cell, 9 runs (12 atoms, 128 k-points): from 36 s (3 steps) to 86 s (6 steps) on 16 vCPUs (Intel Xeon), summing to 8.8 min.", "r²SCAN+rVV10 single point with band energies, 3 runs (12 atoms, 32 k-points): from 13 s (bands at 44 k-points) to 23 s (bands at 52 k-points) on 16 vCPUs (Intel Xeon), summing to 54 s.", "Together these used 2.6 vCPU-hours."]}}